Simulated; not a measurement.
{"formula": "Ce2PuTaN6", "space_group": "P2_1/c", "property": "magnetic ground state among collinear orders", "method": {"name": "r²SCAN", "program": "dft", "known_error": "On compounds of Ce, Yb and the actinides in our tests, it told rightly whether a magnet has a net moment or is an antiferromagnet in 29 of 41, and gave moments to 30 of 43 that have no magnetic order."}, "notes": ["The moments are spins alone, and a site's is that within a sphere whose radius is about 0.4 of its atom's shortest bond.", "A label such as N1 counts that element's sites, in the structure's order.", "The values with spin–orbit coupling rest on a further run, with no atom moved and the spins started along c. All the others leave it out. A small change in an actinide's spin doesn't show that the coupling matters little.", "A partly filled 5f shell has several states in r²SCAN, and a calculation can end in one that is up to 0.1 eV per atom above the lowest, with another gap and another ranking of the magnetic orders.", "The moments on plutonium are the spins alone, without the orbital moment, which opposes the spin and is usually as large or larger. The real moments on plutonium, and their order, may be quite different, or they may vanish.", "r²SCAN puts the filled 5f levels of plutonium too high and the empty ones too low, so the real gap may be much wider than r²SCAN's.", "With spin–orbit coupling a gap in r²SCAN is usually too narrow, so it needn't be nearer the real one than the gap without."], "caution": "Some of these results are doubtful; see the notes after them.", "values": {"magnetic_order": "ferromagnetic", "kind_of_order_is_decided_in_this_method": true, "net_moment_μB_per_formula_unit": 3.0, "magnetisation_T": 0.26, "site_moments_μB": {"Ce": 0.11, "Pu": 2.76, "N1": -0.07, "N2": -0.08, "N3": -0.08}, "with_spin_orbit": {"sizes_of_spin_moments_μB": {"Pu": 2.54}, "net_spin_moment_μB_per_formula_unit": 2.81}, "without_it_on_the_same_k_points": {"sizes_of_spin_moments_μB": {"Pu": 2.76}, "net_spin_moment_μB_per_formula_unit": 3.0}, "list_of_orders": [{"order": "parallel spins", "energy_meV_per_magnetic_atom": 0}, {"order": "spins opposed in none of the Pu–Pu pairs at 5.69 Å, half at 5.76 Å and none at 5.80 Å", "energy_meV_per_magnetic_atom": 2.5}, {"order": "spins opposed in all of the Pu–Pu pairs at 5.69 Å, none at 5.76 Å and none at 5.80 Å", "energy_meV_per_magnetic_atom": 3.3}, {"order": "spins opposed in none of the Pu–Pu pairs at 5.69 Å, half at 5.76 Å and all at 5.80 Å", "energy_meV_per_magnetic_atom": 3.7}]}, "structure": {"cell": {"a": 5.694, "b": 5.798, "c": 9.955, "beta": 124.6}, "sites": [["Ce", "4e", 0.2586, 0.0424, 0.7484], ["Pu", "2a", 0, 0, 0], ["Ta", "2d", 0.5, 0, 0.5], ["N", "4e", 0.1427, 0.0409, 0.2596], ["N", "4e", 0.2654, 0.6921, 0.0601], ["N", "4e", 0.3718, 0.2021, 0.0636]], "relaxed_in": "r²SCAN", "starting_structure": "a calculated one from the Alexandria database"}, "ground_state": {"method": "r²SCAN", "program": "dft", "energy_above_hull_meV_per_atom": 66}, "notes_on_the_results": {"notes": ["By their coarse meshes of k-points, the list's energies can be several meV off.", "This is the lowest state found from ten collinear starts. The list's distances and energies, per Pu, are from rougher runs with fewer k-points, on the structure relaxed from parallel spins. With the full k-points, and relaxed only where that promised a gain, the best other state (spins opposed in all of the pairs at 5.69 Å, none at 5.76 Å and none at 5.80 Å) lies 5.0 meV per Pu higher. The list leaves out further states, from +3.9 up."]}}